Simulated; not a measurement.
{"formula": "AgInF5", "space_group": "Immm", "property": "magnetic ordering temperature, exchange couplings and magnons", "method": {"name": "r²SCAN fit to collinear orders' energies, with a classical Monte Carlo", "program": "The DFT code and UppASD 6.0.2", "known_error": "Our tests had too few crystals with such spins to give its error."}, "notes": ["These values belong to the calculated collinear order, which may well not be the real one, and another order would have others.", "The couplings are from the energies of collinear orders, with the relaxed crystal held. 20 runs were made, in cells of up to 28 atoms. The k-meshes have 45 to 100 points.", "The Curie–Weiss temperature is much rougher than an ordering temperature, and can have the wrong sign where couplings compete.", "A coupling's neighbours are the number of such pairs that an atom of its first site has, on average.", "With the same couplings, quantum spins S would have mean-field and Curie–Weiss temperatures (S + 1)/S times as large as these classical ones.", "The remaining notes are on the crystal's structure and ground state.", "r²SCAN can choose the wrong magnetic order, or give one to a crystal that really has none."], "caution": "Some of these results are doubtful; see the notes after them.", "structure": {"cell": {"a": 4.082, "b": 6.689, "c": 8.209}, "sites": [["Ag", "2a", 0, 0, 0], ["In", "2c", 0.5, 0.5, 0], ["F", "2d", 0.5, 0, 0.5], ["F", "4h", 0, 0.307, 0.5], ["F", "4i", 0, 0, 0.2462]], "relaxed_in": "r²SCAN", "starting_structure": "a calculated one from the Alexandria database"}, "values": {"neel_temperature_K": 15, "mean_field_temperature_K": 64, "curie_weiss_temperature_K": -108, "model_keeps_the_order": null, "magnon_bandwidth_meV": null, "mean_spins_with_what_they_induce_μB": {"Ag": 1.0}, "chief_couplings": [{"pair": "Ag–Ag", "distance_Å": 4.08, "neighbours": 2, "spins": "opposed", "J_meV": -8.1}, {"pair": "Ag–Ag", "distance_Å": 5.67, "neighbours": 8, "spins": "half opposed", "J_meV": -1.2}, {"pair": "Ag–Ag", "distance_Å": 6.69, "neighbours": 2, "spins": "parallel", "J_meV": -0.13}, {"pair": "Ag–Ag", "distance_Å": 7.84, "neighbours": 4, "spins": "opposed", "J_meV": -0.05}, {"pair": "Ag–Ag", "distance_Å": 8.09, "neighbours": 8, "spins": "half opposed", "J_meV": -0.09}, {"pair": "Ag–Ag", "distance_Å": 8.16, "neighbours": 2, "spins": "parallel", "J_meV": -0.27}, {"pair": "Ag–Ag", "distance_Å": 8.21, "neighbours": 2, "spins": "opposed", "J_meV": -0.46}]}, "ground_state": {"method": "r²SCAN", "program": "dft", "energy_above_hull_meV_per_atom": 74, "magnetic_order": "antiferromagnetic"}, "notes_on_the_results": {"notes": ["They are fitted to E = −Σ J e·e over pairs of unit vectors, so a positive J favours parallel spins. There are 7 couplings, out to 8.2 Å, which take in those of longer bonds. The fit misses the energies by 0.10 meV per spin, where those energies span 22 meV per spin. Divalent silver is like divalent copper, for which KCuF₃ came out over four times too warm, and it has hardly been tested here.", "All of one atom's couplings add up to: Ag +16.5 meV. In such a sum each counts as positive where it favours this order. In the model, parallel spins lie 22 meV per spin above this order, with the structure held.", "Cooled in UppASD, the model ends in a spiral or canted state, 0.04 meV per spin below this order. That gain is 0.5% of the cooled state's energy. In that state the Ag–Ag pairs at 5.67 Å that are opposed in this order have a mean cosine of 0.00, and the Ag–Ag pairs at 5.67 Å that are parallel in this order have a mean cosine of 0.00. The gain is under twice what the fit misses its own energies by, so it doesn't show which state is really lower.", "In a classical Monte Carlo (UppASD) the cooled state orders at 15 K, against 64 K in mean field. That state isn't the collinear order that was calculated, but is nearly level with it and has no net moment either, so its temperatures are taken for the crystal's. In one direction its order has next to no stiffness, since its layers or chains are hardly coupled or since couplings cancel, and a lone layer or chain of such spins never quite orders. So the Monte Carlo's figure is only an estimate: the temperature at which the order spreads across the finite sample that was simulated, or across one of its layers. Whether and where the real crystal orders would depend on its anisotropy and on quantum fluctuations, which are left out.", "The remaining notes are on the crystal's structure and ground state.", "Without a U, the gap in r²SCAN of a compound with moments on an open d shell can be several times too narrow."]}, "run_times": {"this_property": ["r²SCAN single point, 18 runs (spin-polarised): from 6 s (14 atoms, 100 k-points) to 15 s (28 atoms, 48 k-points) on 16 vCPUs, summing to 3.1 min.", "r²SCAN single point, 2 runs (14 atoms, 90 k-points, spin-polarised): 14 to 18 s each on 4 vCPUs (AMD EPYC).", "UppASD, classical Heisenberg Monte Carlo temperature scan with the model's ground state (2 spins and 28 couplings per cell, supercells of some thousands of spins): 31 s on 16 vCPUs (Intel Xeon).", "Together these used 60 vCPU-minutes."]}}